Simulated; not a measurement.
{"material": "amorphous SiO₂/largely crystalline HfO₂ with an oxide layer of Li, at 10.9×10¹⁴ cations/cm²", "family": "thinner and thicker dipole layers between amorphous silica and largely crystalline hafnia", "design": {"dopant": "Li", "codopant": null, "share": 50, "cations": 12}, "added_cations_1e14_per_cm2": {"Li": 10.88}, "method": "Learned potentials made this structure. NEP89 quenched the two films, and PET-MAD relaxed them, and then, with every mass set to 25 u, melted the middle of the stack at 5000 K, held it at 3200 K for 4.5 ps, cooled it to 1400 K in 9 ps and then to 100 K, and relaxed it. r²SCAN at 500 eV (PAW, Γ point, dipole correction) then relaxed it for up to 12 steps, towards 0.12 eV/Å. Atoms tagged 0 stayed where the potentials put them, and those tagged 2 moved as one body. The undoped stacks' and crystalline oxides' values were calculated beforehand in the DFT code, with the same PAW files. A threshold shift is the vacuum step of a blank, which is the same stack with a layer of HfO₂, less this stack's. The blank's layer has as many cations as this one. What HSE06 adds to the blank is taken from a blank with eight. No cell was tested for whether bonds still join the silica to the hafnia.", "check_against_measurements": "At this dose the method failed its check. With La, Al and Y, mean shifts from the blank were 0.37 V off, where predicting no shift gives 0.29, though the three came out in the measured order. From the stack with no layer, which wasn't the check's zero, they were 0.20 V off. The measured values were interpolated or scaled from other doses, and the other elements and quantities are unchecked at this one. No measured shift was compared for Li.", "limits": "There is no silicon channel, gate metal or fixed charge, and the layer was put at the interface by hand. The potentials have no explicit long-range electrostatics. PET-MAD's energies favour large dipoles more than r²SCAN's do, so it probably exaggerates differences between layers. The slab's free faces can set its gap. The melt's height is fixed by an assumed volume for each oxide, which the added thickness mostly repeats.", "note": "This is one small glass. Its step scatters from glass to glass by 0.6 to 1.2 V, depending on the layer, so only the mean of many is a prediction. A state's shares are as the DFT code divides it among the atoms, and another division would give other shares.", "zero_of_the_shifts": "The blank only adds HfO₂ to HfO₂, which should shift nothing, yet its vacuum step lies 0.41 ± 0.05 V from that of the stack with no layer, for an unknown cause. So the zero of these shifts is unsure by about that much, and those from the blank were mostly more negative than the measured ones.", "threshold_shift_of_all_cells_V": {"mean": -1.073, "standard_error": 0.085, "cells": 125, "mean_from_the_stack_with_no_layer": -0.671}, "r2SCAN": {"vacuum_step_hafnia_less_silica_eV": 0.209, "slab_gap_eV": 3.917, "highest_filled_state_shares": {"O": 0.94, "Si": 0.0, "Hf": 0.05, "Li": 0.01}, "lowest_empty_state_shares": {"O": 0.66, "Si": 0.28, "Hf": 0.01, "Li": 0.06}, "threshold_shift_V": -1.238, "largest_force_left_eV_per_angstrom": 0.113, "dopants": {"Li": {"effective_coordination_number": 3.13, "oxygen_bond_angstrom": 1.962, "share_of_its_oxygens_on_Si": 0.78, "share_of_its_oxygens_on_Hf": 0.47}}, "Si_O_Si_bridges": 39, "oxygens_on_one_Si": 18, "O_O_bonds": 0}, "structure_from_the_learned_potentials": {"cell_angstrom": [10.5, 10.5, 28.0], "elements": "O Si O Si O O Si Si O Si O Si O O O O Si O O O O Si Si O O O Si O O O O O Si O O O O Si O O O O Si O O Si Si Si O O O Si O O Si O O O O O O Si Si O O O O O Si Si Si Si O Hf O O Hf O O O Hf Hf O O O Hf O Hf O Hf O O Hf O O O O Hf O O O O O Hf Hf O O Hf Hf O O Hf Hf O Hf O O Hf O O O O O O O O Hf O Hf O Hf O O O O O O Hf O O O Hf Hf Hf Li Li Li Li Li Li O O Li Li Li O Li Li O Li O O", "tags": "001110000111110001010111100110010101011101101011111100110110000000000011112222222112121111212222121111112121222222222121111222211122121211112111111111111111111111", "positions_angstrom": [[10.264, 2.8, 5.409], [2.263, 7.018, 6.953], [4.896, 5.004, 12.144], [5.882, 4.692, 10.907], [1.513, 8.379, 10.508], [3.798, 2.827, 8.198], [10.419, 5.594, 7.448], [8.931, 3.667, 5.917], [3.517, 6.931, 5.95], [5.322, 8.192, 11.658], [2.761, 2.921, 10.625], [4.039, 2.523, 9.802], [7.441, 4.71, 11.413], [5.808, 9.189, 10.479], [2.628, 7.058, 8.534], [5.298, 7.05, 7.774], [6.586, 6.3, 8.366], [10.218, 9.008, 12.73], [7.691, 7.498, 8.431], [8.884, 6.733, 10.593], [1.378, 5.684, 6.77], [0.166, 0.026, 12.719], [7.296, 8.975, 15.925], [9.372, 2.372, 9.884], [0.598, 0.3, 11.044], [4.754, 1.205, 6.257], [3.985, 2.627, 6.594], [5.465, 3.313, 10.205], [1.404, 0.4, 13.743], [5.816, 10.239, 8.227], [1.142, 0.468, 6.039], [4.472, 0.962, 10.003], [9.658, 3.0, 8.479], [6.152, 0.751, 12.571], [2.437, 2.69, 6.045], [2.478, 0.425, 16.424], [10.167, 6.987, 8.225], [7.945, 6.249, 11.875], [0.071, 1.363, 15.783], [8.973, 5.124, 16.881], [7.506, 3.908, 5.131], [9.528, 9.106, 9.68], [5.885, 0.192, 9.833], [3.308, 9.922, 7.349], [4.888, 8.932, 13.05], [5.055, 7.336, 6.187], [0.608, 9.571, 9.962], [9.079, 7.585, 9.262], [5.957, 5.835, 9.756], [7.01, 9.677, 14.482], [7.263, 0.858, 10.164], [5.354, 4.863, 13.787], [1.452, 8.335, 6.445], [1.031, 9.946, 8.445], [2.503, 7.096, 10.232], [4.007, 7.574, 10.827], [5.306, 8.948, 5.963], [1.928, 5.886, 11.016], [4.851, 3.399, 14.175], [5.923, 6.235, 5.321], [10.247, 4.506, 8.631], [1.723, 9.815, 7.024], [6.281, 4.722, 5.892], [6.855, 5.044, 7.382], [4.933, 3.802, 5.964], [8.547, 2.899, 7.3], [9.44, 5.187, 6.227], [0.447, 2.175, 7.894], [0.943, 2.064, 6.324], [4.836, 10.209, 6.921], [1.198, 0.267, 15.406], [5.694, 10.344, 13.754], [0.284, 4.464, 19.137], [1.286, 7.618, 16.582], [0.537, 6.27, 22.805], [0.532, 8.712, 22.867], [9.286, 2.324, 22.444], [2.283, 6.319, 20.847], [4.032, 6.269, 22.804], [2.284, 1.072, 20.863], [2.283, 7.565, 22.436], [9.016, 2.115, 14.838], [7.555, 4.734, 19.261], [9.283, 9.044, 21.054], [7.742, 7.597, 18.719], [5.786, 2.324, 22.444], [4.031, 4.508, 19.201], [10.11, 2.273, 19.217], [1.98, 8.809, 18.035], [2.309, 4.006, 18.301], [5.78, 6.323, 20.846], [9.425, 1.077, 13.056], [0.536, 4.907, 21.329], [2.284, 3.79, 21.047], [7.535, 8.712, 22.869], [0.534, 3.469, 22.863], [0.615, 9.265, 15.588], [9.284, 7.568, 22.437], [7.139, 2.108, 15.434], [5.764, 4.706, 16.732], [7.453, 10.066, 19.252], [5.969, 9.16, 16.871], [3.44, 3.607, 16.715], [9.089, 5.948, 18.588], [4.034, 10.159, 21.345], [0.248, 0.008, 19.175], [9.287, 6.32, 20.85], [8.617, 5.741, 15.002], [7.535, 10.16, 21.347], [5.786, 3.795, 21.05], [7.535, 1.027, 22.822], [2.284, 2.322, 22.445], [0.534, 10.159, 21.346], [9.288, 3.79, 21.045], [7.537, 4.906, 21.326], [0.537, 1.025, 22.821], [4.032, 8.71, 22.865], [9.132, 9.212, 18.499], [4.035, 1.024, 22.82], [6.912, 5.131, 14.002], [2.026, 5.676, 17.142], [9.014, 6.401, 13.028], [8.808, 2.112, 17.972], [5.785, 9.048, 21.057], [7.538, 3.469, 22.86], [5.785, 1.076, 20.863], [5.783, 7.566, 22.436], [4.833, 6.984, 18.057], [5.808, 8.499, 18.779], [4.168, 9.97, 19.159], [4.034, 4.906, 21.328], [2.283, 9.045, 21.054], [0.057, 6.611, 15.231], [9.285, 1.071, 20.864], [10.242, 7.54, 18.091], [7.532, 6.272, 22.8], [8.499, 9.762, 16.715], [2.328, 0.101, 18.469], [1.498, 2.173, 18.412], [5.684, 2.142, 17.809], [4.033, 3.467, 22.861], [5.19, 2.338, 15.798], [4.059, 5.925, 16.554], [5.859, 3.944, 18.502], [0.089, 7.204, 12.175], [4.035, 9.563, 16.177], [1.014, 2.21, 10.44], [7.832, 0.394, 12.097], [7.256, 1.059, 17.907], [9.91, 8.293, 14.446], [4.78, 0.485, 14.94], [3.187, 7.714, 15.852], [3.842, 7.67, 14.16], [2.792, 4.434, 11.693], [8.844, 0.574, 9.462], [6.597, 7.213, 11.95], [4.657, 8.328, 9.082], [0.54, 4.819, 15.655], [9.615, 3.915, 14.581], [7.708, 2.598, 10.714], [4.436, 5.971, 14.522], [7.789, 7.491, 15.594]]}, "structure_after_r2SCAN": {"cell_angstrom": [10.5, 10.5, 28.0], "elements": "O Si O Si O O Si Si O Si O Si O O O O Si O O O O Si Si O O O Si O O O O O Si O O O O Si O O O O Si O O Si Si Si O O O Si O O Si O O O O O O Si Si O O O O O Si Si Si Si O Hf O O Hf O O O Hf Hf O O O Hf O Hf O Hf O O Hf O O O O Hf O O O O O Hf Hf O O Hf Hf O O Hf Hf O Hf O O Hf O O O O O O O O Hf O Hf O Hf O O O O O O Hf O O O Hf Hf Hf Li Li Li Li Li Li O O Li Li Li O Li Li O Li O O", "tags": "001110000111110001010111100110010101011101101011111100110110000000000011112222222112121111212222121111112121222222222121111222211122121211112111111111111111111111", "positions_angstrom": [[10.264, 2.8, 5.409], [2.263, 7.018, 6.953], [4.78, 4.766, 12.002], [5.829, 4.545, 10.799], [1.646, 8.442, 10.467], [3.798, 2.827, 8.198], [10.419, 5.594, 7.448], [8.931, 3.667, 5.917], [3.517, 6.931, 5.95], [5.192, 7.915, 11.56], [2.731, 2.851, 10.588], [4.006, 2.406, 9.774], [7.389, 4.56, 11.271], [5.557, 8.958, 10.359], [2.628, 7.058, 8.534], [5.298, 7.05, 7.774], [6.586, 6.3, 8.366], [10.109, 8.607, 12.501], [7.691, 7.498, 8.431], [8.868, 6.612, 10.536], [1.378, 5.684, 6.77], [-0.058, -0.359, 12.727], [6.972, 8.388, 15.725], [9.309, 2.351, 9.865], [0.418, 0.191, 11.097], [4.754, 1.205, 6.257], [3.985, 2.627, 6.594], [5.481, 3.136, 10.121], [1.237, -0.107, 13.71], [5.816, 10.239, 8.227], [1.142, 0.468, 6.039], [4.376, 0.84, 9.97], [9.658, 3.0, 8.479], [5.761, 0.212, 12.392], [2.437, 2.69, 6.045], [2.244, -0.338, 16.364], [10.167, 6.987, 8.225], [7.88, 6.081, 11.757], [-0.079, 0.692, 15.82], [8.23, 4.513, 16.724], [7.506, 3.908, 5.131], [9.537, 9.041, 9.662], [5.788, 0.027, 9.901], [3.308, 9.922, 7.349], [4.598, 8.454, 12.973], [5.055, 7.336, 6.187], [0.599, 9.529, 9.959], [9.069, 7.546, 9.259], [5.9, 5.717, 9.682], [6.688, 9.214, 14.353], [7.187, 0.657, 10.284], [5.126, 4.365, 13.634], [1.452, 8.335, 6.445], [1.031, 9.946, 8.445], [2.397, 7.024, 10.211], [3.935, 7.195, 10.762], [5.306, 8.948, 5.963], [1.64, 5.879, 10.954], [4.56, 2.897, 13.901], [5.923, 6.235, 5.321], [10.247, 4.506, 8.631], [1.723, 9.815, 7.024], [6.281, 4.722, 5.892], [6.855, 5.044, 7.382], [4.933, 3.802, 5.964], [8.547, 2.899, 7.3], [9.44, 5.187, 6.227], [0.447, 2.175, 7.894], [0.943, 2.064, 6.324], [4.836, 10.209, 6.921], [0.974, -0.4, 15.326], [5.358, 9.865, 13.644], [-0.196, 3.692, 18.896], [0.923, 6.967, 16.455], [0.083, 5.468, 22.609], [0.078, 7.91, 22.671], [8.833, 1.522, 22.248], [1.829, 5.518, 20.651], [3.579, 5.467, 22.608], [1.83, 0.27, 20.667], [1.829, 6.764, 22.24], [8.74, 1.531, 15.183], [7.137, 3.923, 19.082], [8.83, 8.242, 20.858], [7.312, 6.878, 18.602], [5.332, 1.522, 22.248], [3.556, 3.743, 18.992], [9.664, 1.51, 18.945], [1.472, 8.095, 17.994], [1.847, 3.291, 18.066], [5.327, 5.522, 20.65], [9.187, 0.566, 13.249], [0.082, 4.105, 21.132], [1.83, 2.988, 20.851], [7.081, 7.91, 22.673], [0.081, 2.667, 22.667], [0.336, 8.605, 15.382], [8.83, 6.766, 22.241], [6.754, 1.52, 15.259], [5.269, 3.91, 16.537], [7.019, 9.353, 19.05], [5.622, 8.468, 16.668], [2.916, 2.915, 16.451], [8.621, 5.232, 18.419], [3.58, 9.357, 21.149], [-0.236, -0.693, 18.969], [8.833, 5.518, 20.654], [8.366, 5.138, 14.865], [7.082, 9.358, 21.151], [5.332, 2.993, 20.854], [7.082, 0.225, 22.626], [1.831, 1.52, 22.249], [0.08, 9.357, 21.149], [8.834, 2.988, 20.849], [7.084, 4.104, 21.13], [0.084, 0.223, 22.625], [3.578, 7.908, 22.669], [8.718, 8.469, 18.344], [3.582, 0.222, 22.624], [6.687, 4.562, 13.849], [1.65, 5.037, 17.004], [8.884, 6.059, 12.961], [8.517, 1.462, 17.482], [5.332, 8.246, 20.861], [7.084, 2.667, 22.663], [5.331, 0.274, 20.667], [5.33, 6.764, 22.24], [4.493, 6.241, 17.89], [5.41, 7.812, 18.584], [3.752, 9.199, 18.977], [3.58, 4.104, 21.132], [1.829, 8.243, 20.858], [-0.218, 5.912, 15.113], [8.831, 0.269, 20.668], [9.768, 6.804, 17.857], [7.079, 5.47, 22.604], [8.131, 9.172, 16.589], [1.923, -0.626, 18.357], [1.073, 1.438, 18.303], [5.283, 1.454, 17.622], [3.58, 2.665, 22.665], [4.825, 1.857, 15.596], [3.655, 5.274, 16.396], [5.411, 3.225, 18.356], [0.024, 6.783, 11.949], [3.773, 8.993, 16.029], [0.975, 2.097, 10.607], [7.549, 0.259, 12.258], [6.832, 0.31, 17.601], [9.656, 7.652, 14.145], [4.408, -0.02, 14.794], [2.827, 7.079, 15.735], [3.578, 7.123, 14.059], [2.73, 4.434, 11.511], [8.853, 0.507, 9.721], [6.542, 7.04, 11.845], [4.394, 8.183, 9.018], [0.48, 4.17, 15.256], [9.366, 3.275, 14.661], [7.584, 2.494, 10.592], [4.193, 5.431, 14.408], [7.52, 6.946, 15.34]]}, "run_times": ["melt and quench of 2 cells with the learned potential PET-MAD, 64 runs (162 atoms): 2,382 to 5,534 s each on 4 vCPUs (AMD EPYC, Intel Xeon).", "r²SCAN relaxation, 125 runs (162 atoms): 84 to 815 s each on 16 vCPUs (AMD EPYC, Intel Xeon).", "HSE06 single point, 4 runs (162 atoms): 413 to 590 s each on 16 vCPUs (AMD EPYC)."]}